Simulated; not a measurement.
{"formula": "Cr2RuRh", "space_group": "Pmmn", "property": "magnetocrystalline anisotropy and orbital moments", "method": {"name": "r²SCAN with spin–orbit coupling, in the projected form, by second variation, summed by tetrahedra, without the spins' canting", "program": "dft", "known_error": "On 20 ferromagnetic metals in our tests, given their measured structures and orders, it had the measured easy direction for 16 and the anisotropy constant within a factor of two for 10, but another order can reverse its sign. r²SCAN has no unique form for spins that can tilt. On 60 random magnets with small cells, in the DFT code but with smearing, older PAW data and coarser k-meshes, the spin–orbit part in its multicollinear form, which we trust less, differed from the projected form's by a median of 21%, and had the other sign for 6."}, "notes": ["In the calculated order, spins are opposed in half of the Cr–Cr pairs at 2.69 Å and in all at 2.74 Å. The real crystal's pattern can be another.", "The anisotropy is for 0 K, and includes the dipolar energy.", "The remaining notes are on the crystal's structure and ground state.", "r²SCAN puts the magnetic metals Cr, Fe and Co too low in energy beside many of their compounds, so one that has been made can seem unstable, most of all where that element is among its competing phases.", "r²SCAN can give a metal moments that are too large, or that the real one lacks, and can choose the wrong order.", "r²SCAN's large moments on Cr made several metals' volumes over 5% too large in our tests."], "caution": "The crystal's structure or ground state is in some doubt; see the notes after the results.", "structure": {"origin_choice": 2, "cell": {"a": 4.278, "b": 5.498, "c": 4.54}, "sites": [["Cr", "4e", 0.25, 0.501, 0.1805], ["Ru", "2a", 0.25, 0.25, 0.692], ["Rh", "2b", 0.25, 0.75, 0.6845]], "relaxed_in": "r²SCAN", "starting_structure": "a calculated one from the Alexandria database"}, "values": {"anisotropy_constant_MJ_per_m3": 0.47, "anisotropy_energy_meV_per_magnetic_atom": 0.078, "easy_axis": "[1 0 0.22]", "hard_axis": "b", "direction_is_clear_of_the_k_point_error": true}, "ground_state": {"method": "r²SCAN", "program": "dft", "energy_above_hull_meV_per_atom": 55, "magnetic_order": "antiferromagnetic"}, "notes_on_the_results": {"notes": ["Spin–orbit coupling is added to the collinear state by second variation. In r²SCAN the spin moments within atomic spheres are Cr ±2.59 μB.", "The easiest direction is [1 0 0.22]. Spins along [1 0 −4] cost 0.078 meV per magnetic atom more, and along b, the hardest, 0.157. The barrier between the first two is K = 0.47 MJ/m³, to within about 0.05 from the k-points and how they are summed. The order has less symmetry than the crystal, and these directions are for one of its domains.", "In meV per magnetic atom, the energy along [1 0 −4] less that along [1 0 0.22] is made of +0.054 from spin–orbit coupling in second variation with smearing, +0.002 from removing the smearing and +0.022 from the dipolar fields between the atoms (without a sample's shape). Half the change in each element's spin–orbit energy is Cr +0.013, Ru +0.018, Rh +0.027. That splits what two elements cause together equally between them, and would add up to the first part if second order were exact.", "Orbital moments projected on orthogonalised (Löwdin) atomic orbitals are all under 0.002 μB.", "The dipolar part is summed over the spin density of the run without spin–orbit coupling. It leaves out each atom's field on itself, taking an atom to be all the points that lie nearest to it.", "In its projected form, r²SCAN sees the spin density only along the direction that is being tested, so a tilt of the spins away from that direction has no exchange field. Symmetry lets the spins cant when they lie along some of these directions. The projected form leaves out the energy of that canting, which can exceed the whole anisotropy, and reverse its sign.", "The finest k-mesh has 5,184 points. The directions' energies are summed on it by tetrahedra, which have no smearing but converge more slowly with the k-mesh. The density, the spin and orbital moments and the elements' shares have a Gaussian smearing of 0.1 eV. The PAW data and the cutoff, of 528 eV, are the defaults of the DFT code.", "The remaining notes are on the crystal's structure and ground state.", "In its magnetic order, a distortion strains the crystal by up to 0.3% and shifts atoms by up to 0.04 Å, which is averaged out in the structure that is given."]}, "run_times": {"this_property": ["r²SCAN single point (16 atoms, 192 k-points, spin-polarised): 47 s on 8 vCPUs (Intel Xeon).", "NumPy and SciPy, dipolar sum over the spin density: 8 s on 8 vCPUs (Intel Xeon).", "r²SCAN single point with force-theorem magnetic anisotropy, continued from the converged state, 2 runs (16 atoms, 192 k-points, spin-polarised): 8.9 min (1,536-point k-mesh for the non-self-consistent bands) and 29 min (5,184-point k-mesh for the non-self-consistent bands) on 8 vCPUs (Intel Xeon).", "Together these used 5.2 vCPU-hours."]}}